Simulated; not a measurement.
{"formula": "Zr4Cr4MnFe3", "space_group": "Amm2", "property": "Bader charges", "method": {"name": "r²SCAN, with Bader's analysis of the density", "program": "our DFT code", "known_error": "In our tests on over 100 crystals, our DFT code's and VASP's mean charges of an element differed by 0.01 e in the median, and by about 0.3 e at most, in perchlorates, where our DFT code's match a calculation with all the electrons."}, "notes": ["Sites are numbered by element in the order of the structure's list, and are given only where an element's atoms differ by 0.05 e or more.", "A Bader charge is not an oxidation state: in a salt it's usually smaller, and in an alloy it also counts how the atoms share the space.", "Our own script averages the atoms' charges, and gives any maximum of the density on a bond between two like atoms of a non-metal or metalloid to those atoms.", "Electrons between the atoms, as in an electride, count as an atom's unless the density has a maximum there.", "The remaining notes are on the crystal's structure and ground state.", "r²SCAN puts the magnetic metals Cr, Fe and Co too low in energy beside many of their compounds, so one that has been made can seem unstable, most of all where that element is among its competing phases.", "r²SCAN can give a metal moments that are too large, or that the real one lacks, and can choose the wrong order.", "r²SCAN's large moments on Cr made several metals' volumes over 5% too large in our tests."], "caution": "The crystal's structure or ground state is in some doubt; see the notes after the results.", "structure": {"cell": {"a": 8.372, "b": 5.079, "c": 8.912}, "sites": [["Zr", "4c", 0.1912, 0, 0], ["Zr", "4c", 0.3192, 0, 0.3316], ["Cr", "4c", 0.2533, 0, 0.6631], ["Cr", "4d", 0, 0.242, 0.259], ["Mn", "2b", 0.5, 0, 0.8354], ["Fe", "2a", 0, 0, 0.5054], ["Fe", "4e", 0.5, 0.2429, 0.0806]], "relaxed_in": "r²SCAN", "starting_structure": "a calculated one, made by putting other elements into a structure from the Materials Project or the Crystallography Open Database and relaxing it with the learned potential PET-OMat"}, "values": {"mean_charges_e": {"Zr": 1.22, "Cr": -0.37, "Mn": -0.52, "Fe": -0.96}, "charges_of_unlike_sites_e": {"Cr1": -0.32, "Cr2": -0.42, "Fe1": -1.09, "Fe2": -0.89}, "mean_basin_volumes_Å3": {"Zr": 15.3, "Cr": 15.7, "Mn": 15.5, "Fe": 16.7}}, "ground_state": {"method": "r²SCAN", "program": "our DFT code", "energy_above_hull_meV_per_atom": 110, "magnetic_order": "ferrimagnetic"}, "notes_on_the_results": {"notes": ["The remaining notes are on the crystal's structure and ground state.", "In its magnetic order, a distortion strains the crystal by up to 0.7% and shifts atoms by up to 0.08 Å, which is averaged out in the structure that is given."]}, "run_times": {"this_property": ["Our DFT code, r²SCAN single point with Bader charges (12 atoms, 480 k-points, spin-polarised): 2.4 min on 16 vCPUs (AMD EPYC)."]}}